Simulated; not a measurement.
{"formula": "Na3Ca2AuO6", "space_group": "C2/m", "property": "band gap under pressure", "method": {"name": "r²SCAN, from cells of slightly less and more volume with the shape and atoms relaxed, at 0 K", "program": "dft", "known_error": "In our tests of r²SCAN on nine mostly stiff crystals without moments, the gap's dE/d ln V was on average 1.0 eV from the measured one and its dE/dP 7 meV per GPa, though a soft crystal's error per GPa can be many times that."}, "notes": ["The slopes leave out spin–orbit coupling, which can change them.", "The remaining notes are on the crystal's structure and ground state.", "In our tests on compounds of Rh, Ir, Pd, Pt or Au with oxygen or a halogen, the gap in r²SCAN was typically 30 to 50% narrower than HSE06's, which may itself be too wide."], "caution": "Some of these results are doubtful; see the notes after them.", "values": {"gap_slope_with_pressure_meV_per_GPa": -4.1, "gap_slope_with_log_volume_eV": 0.32, "least_direct_gap_slope_with_log_volume_eV": 0.18, "hydrostatic_bulk_modulus_GPa": 79.2}, "structure": {"cell": {"a": 5.703, "b": 9.881, "c": 5.781, "beta": 109.22}, "sites": [["Na", "2a", 0, 0, 0], ["Na", "4g", 0, 0.3431, 0], ["Ca", "4h", 0, 0.1673, 0.5], ["Au", "2d", 0, 0.5, 0.5], ["O", "4i", 0.2731, 0, 0.7104], ["O", "8j", 0.2195, 0.3525, 0.718]], "relaxed_in": "r²SCAN", "starting_structure": "a calculated one from the Alexandria database"}, "ground_state": {"method": "r²SCAN", "program": "dft", "energy_above_hull_meV_per_atom": 0, "band_gap_eV": 2.04, "band_gap_with_spin_orbit_eV": 2.07, "magnetic_order": "none"}, "notes_on_the_results": {"notes": ["With 2% less and more volume (steps of 0.02 in ln V), and the shape and atoms relaxed, the pressure changes by +1.65 and −1.51 GPa, which is a bulk modulus of 79.2 GPa. Each 1% of volume changes a by 0.25%, b by 0.32% and c by 0.38%, and the angles too.", "The r²SCAN gap changes by −6 meV when squeezed and by +7 meV when stretched, so dE/d ln V is 0.32 eV and dE/dP is −4.1 meV per GPa.", "The least direct gap changes by −3 meV when squeezed and by +4 meV when stretched, so its dE/d ln V is 0.18 eV and its dE/dP is −2.2 meV per GPa.", "A slope of under 1 eV in the volume is within the method's error, so even its sign is unsure."]}, "run_times": {"this_property": ["r²SCAN relaxation in a fixed cell, 7 runs (12 atoms, 294 k-points): from 6 s (1 step) to 21 s (4 steps) on 16 vCPUs, summing to 99 s.", "r²SCAN single point with band energies, 3 runs (12 atoms, bands at 78 k-points): from 19 s to 22 s (both of those: 4×4×4 k-mesh) on 4 vCPUs (Intel Xeon), summing to 63 s.", "Together these used 31 vCPU-minutes."]}}